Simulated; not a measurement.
{"formula": "RbAg3ZrSe4", "space_group": "P-43m", "property": "electric field gradients and quadrupole couplings", "method": {"name": "r²SCAN+rVV10", "program": "dft", "known_error": "In our tests on 74 crystals, 83 quadrupole couplings of various elements lay typically 10% from the measured ones, and within 25% four times in five, though small ones can be far off."}, "notes": ["The gradients are for atoms at rest. Vzz is the tensor's principal value of largest size.", "The remaining notes are on the crystal's structure and ground state.", "r²SCAN+rVV10 puts Cu's and Ag's filled d levels too high, so such a compound's gap is typically 0.6 to 1.1 eV too narrow, and can close."], "values": {"sites": {"Rb": {"Vzz_1e21_V_per_m2": 0.0}, "Ag": {"Vzz_1e21_V_per_m2": -3.71, "asymmetry": 0.0, "Vzz_axis": "along ⟨100⟩"}, "Zr": {"Vzz_1e21_V_per_m2": 0.0}, "Se": {"Vzz_1e21_V_per_m2": -13.1, "asymmetry": 0.0}}}, "structure": {"cell": {"a": 6.521}, "sites": [["Rb", "1a", 0, 0, 0], ["Ag", "3c", 0, 0.5, 0.5], ["Zr", "1b", 0.5, 0.5, 0.5], ["Se", "4e", 0.2769, 0.2769, 0.2769]], "relaxed_in": "r²SCAN+rVV10", "starting_structure": "a calculated one from the Open Quantum Materials Database"}, "ground_state": {"method": "r²SCAN+rVV10", "program": "dft", "energy_above_hull_meV_per_atom": 103, "magnetic_order": "none"}, "notes_on_the_results": {"notes": ["Among the atoms of Ag, Vzz lies along 3 different directions.", "By Löwdin's projections, Ag's d orbitals hold 9.89 electrons, and dxy + dx²−y² − (dxz + dyz)/2 − dz² is +0.02, with z along the axis of Vzz. These counts move charge from anions to cations, so they compare only between sites with like neighbours, and to about 0.03 electron. A positive imbalance makes Vzz more positive, but uneven p orbitals, which aren't counted, often outweigh it."]}, "run_times": {"this_property": ["r²SCAN+rVV10 single point with electric field gradients (9 atoms, 128 k-points): 17 s on 4 vCPUs (Intel Xeon).", "r²SCAN+rVV10 single point (9 atoms, 128 k-points): 19 s on 4 vCPUs (Intel Xeon).", "Together these used 2.4 vCPU-minutes."]}}